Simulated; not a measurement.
{"material": "amorphous SiO₂/largely crystalline HfO₂ with an oxide layer of In", "family": "dipole layers between amorphous silica and largely crystalline hafnia", "design": {"dopant": "In", "codopant": null, "share": 50}, "added_cations_1e14_per_cm2": {"In": 7.26}, "method": "Learned potentials made this structure. NEP89 quenched the two films, and PET-MAD relaxed them, and then, with every mass set to 25 u, melted the middle of the stack at 5000 K, held it at 3200 K for 4.5 ps, cooled it to 1400 K in 9 ps and then to 100 K, and relaxed it. r²SCAN at 500 eV (PAW, Γ point, dipole correction) then relaxed it for up to 12 steps, towards 0.12 eV/Å. Atoms tagged 0 stayed where the potentials put them, and those tagged 2 moved as one body. The undoped stacks' and crystalline oxides' values were calculated beforehand in the DFT code, with the same PAW files. A threshold shift is the vacuum step of a blank, which is the same stack with a layer of HfO₂, less this stack's.", "check_against_measurements": "This method missed its check: for six elements, differences between mean shifts were 0.32 V off, where 0.25 was allowed and predicting no change gives 0.44. That supports a large change's direction, and not its size. The other quantities are unchecked. No measured shift was compared for In.", "limits": "There is no silicon channel, gate metal or fixed charge, and the layer was put at the interface by hand. The potentials have no explicit long-range electrostatics. PET-MAD's energies favour large dipoles more than r²SCAN's do, so it probably exaggerates differences between layers. The slab's free faces can set its gap. The melt's height is fixed by an assumed volume for each oxide, which the added thickness mostly repeats.", "note": "This is one small glass. Its step scatters from glass to glass by 0.6 to 1.2 V, depending on the layer, so only the mean of many is a prediction. A state's shares are as the DFT code divides it among the atoms, and another division would give other shares.", "zero_of_the_shifts": "The blank only adds HfO₂ to HfO₂, which should shift nothing, yet its vacuum step lies 0.26 ± 0.05 V from that of the stack with no layer, for an unknown cause. So the zero of these shifts is unsure by about that much, and those from the blank were mostly more negative than the measured ones. This layer's mean shift is negative from the blank and positive from the stack with no layer, so the calculation doesn't show which way it moves a threshold.", "threshold_shift_of_all_cells_V": {"mean": -0.026, "standard_error": 0.066, "cells": 124, "mean_from_the_stack_with_no_layer": 0.25}, "r2SCAN": {"vacuum_step_hafnia_less_silica_eV": -1.566, "slab_gap_eV": 3.251, "highest_filled_state_shares": {"Si": 0.0, "O": 0.96, "Hf": 0.04, "In": 0.0}, "lowest_empty_state_shares": {"Si": 0.04, "O": 0.56, "Hf": 0.05, "In": 0.36}, "threshold_shift_V": -0.517, "largest_force_left_eV_per_angstrom": 0.295, "dopants": {"In": {"effective_coordination_number": 5.38, "oxygen_bond_angstrom": 2.174, "share_of_its_oxygens_on_Si": 0.41, "share_of_its_oxygens_on_Hf": 0.59}}, "Si_O_Si_bridges": 42, "oxygens_on_one_Si": 12, "O_O_bonds": 0}, "structure_from_the_learned_potentials": {"cell_angstrom": [10.5, 10.5, 29.0], "elements": "Si Si Si O O Si O Si O O O O O Si O Si O Si O O O Si O O Si O O O O O Si Si Si O Si Si O Si O O O O Si O Si O O O O O Si Si O O O Si Si O O O Si O O Si O O O O O O O O Hf O O O Hf O O O O O O O O O O O Hf Hf O O O O Hf O Hf Hf Hf Hf Hf O O O O Hf O Hf O Hf Hf O O O O Hf O O Hf O Hf Hf Hf O O Hf Hf O Hf Hf O O O O Hf O O O O O O O O O O O O In O O In O O O O In O O In O In In In In", "tags": "10000010011110101010001000001111110011000001101000111111111011110110100012221221221222211111122111212121121212221121112221122111221221211122122111111111111111111111", "positions_angstrom": [[3.916, 6.057, 12.019], [4.351, 6.326, 8.843], [2.448, 8.462, 7.994], [2.838, 4.144, 6.154], [7.627, 9.33, 5.296], [5.653, 1.527, 7.744], [5.146, 0.76, 9.063], [7.677, 0.293, 5.991], [6.146, 0.677, 6.424], [7.464, 4.5, 11.859], [5.341, 5.732, 12.741], [3.996, 6.21, 10.41], [3.46, 7.541, 12.556], [7.079, 5.138, 6.097], [8.655, 9.722, 12.055], [1.261, 4.443, 6.404], [1.411, 3.882, 10.55], [0.442, 7.311, 6.345], [4.339, 9.418, 10.842], [1.574, 8.473, 6.611], [0.241, 3.421, 5.603], [9.214, 2.897, 5.919], [6.01, 3.265, 13.786], [8.537, 1.519, 5.26], [8.112, 7.9, 5.926], [5.745, 7.101, 8.685], [7.882, 7.853, 7.547], [10.353, 6.924, 7.796], [9.423, 4.456, 10.133], [9.787, 10.076, 14.779], [0.115, 7.651, 9.275], [9.43, 10.194, 10.709], [6.49, 4.66, 13.175], [0.546, 6.306, 10.075], [7.291, 6.694, 8.536], [4.309, 4.074, 6.833], [7.995, 9.703, 17.932], [9.273, 1.084, 15.203], [3.362, 9.729, 8.342], [4.557, 2.524, 7.145], [8.149, 4.062, 5.535], [8.451, 0.153, 7.409], [8.473, 1.536, 8.277], [9.602, 8.77, 9.851], [3.899, 10.465, 9.665], [7.405, 5.312, 7.688], [1.479, 8.501, 9.263], [3.285, 7.091, 7.908], [7.002, 2.208, 8.347], [9.685, 7.836, 5.492], [3.661, 9.14, 12.302], [8.522, 5.475, 11.072], [7.905, 6.533, 10.001], [0.578, 4.29, 13.18], [4.501, 8.898, 15.884], [4.046, 10.229, 14.993], [1.8, 0.807, 11.562], [8.806, 0.89, 9.753], [0.306, 0.454, 11.129], [4.376, 4.826, 8.267], [1.699, 3.806, 12.158], [2.968, 4.813, 12.412], [1.966, 2.196, 12.408], [0.458, 4.737, 9.578], [0.984, 4.418, 8.024], [2.781, 0.958, 10.269], [2.26, 9.954, 12.36], [9.368, 2.627, 7.517], [5.049, 0.842, 15.703], [7.318, 6.586, 5.362], [1.026, 5.926, 5.766], [5.529, 4.662, 5.907], [1.444, 9.939, 19.618], [3.858, 6.426, 21.917], [6.346, 1.18, 23.676], [3.858, 9.925, 21.919], [6.768, 2.893, 19.539], [6.388, 6.426, 21.72], [1.141, 6.422, 21.741], [5.236, 4.708, 19.708], [6.345, 4.677, 23.674], [3.546, 1.172, 23.737], [5.238, 1.16, 20.088], [8.785, 8.174, 23.74], [1.1, 4.672, 23.697], [6.346, 8.182, 23.67], [9.115, 2.919, 21.925], [5.459, 4.663, 16.478], [6.604, 9.829, 19.664], [3.7, 8.229, 17.716], [5.294, 8.149, 20.119], [10.49, 4.764, 20.066], [9.814, 4.887, 16.182], [6.387, 9.933, 21.716], [2.397, 6.423, 23.32], [7.819, 8.107, 19.923], [1.526, 6.386, 19.665], [9.302, 4.671, 18.338], [10.233, 1.171, 22.22], [4.072, 1.127, 18.436], [7.638, 9.924, 23.304], [2.598, 1.166, 19.882], [1.142, 9.924, 21.739], [5.603, 2.493, 17.898], [2.543, 8.181, 19.536], [2.397, 2.921, 23.32], [2.033, 8.067, 16.368], [10.23, 4.67, 22.222], [0.017, 8.148, 20.122], [7.638, 6.424, 23.307], [2.397, 9.923, 23.321], [9.115, 9.922, 21.923], [0.105, 9.614, 18.052], [2.065, 4.644, 15.843], [6.39, 2.922, 21.717], [1.535, 2.951, 19.628], [2.849, 6.254, 17.862], [7.717, 1.089, 19.798], [7.638, 2.92, 23.306], [3.545, 8.173, 23.736], [4.976, 4.675, 22.201], [1.064, 6.305, 16.191], [6.528, 6.492, 19.551], [1.142, 2.917, 21.738], [3.861, 2.924, 21.921], [9.243, 8.115, 18.529], [4.057, 4.617, 18.022], [5.311, 9.906, 18.106], [4.976, 8.177, 22.198], [4.978, 1.175, 22.2], [2.587, 4.675, 19.811], [1.101, 8.174, 23.697], [8.784, 4.67, 23.738], [0.17, 6.53, 18.068], [10.231, 8.173, 22.222], [7.435, 8.188, 15.238], [0.09, 1.158, 19.991], [9.112, 6.42, 12.288], [1.102, 1.175, 23.697], [8.788, 1.17, 23.739], [0.379, 3.291, 18.047], [9.115, 6.423, 21.928], [3.544, 4.675, 23.735], [2.718, 10.146, 17.887], [10.344, 1.218, 16.532], [10.337, 7.106, 14.75], [3.039, 2.873, 18.019], [9.504, 5.217, 14.016], [8.247, 2.962, 18.038], [4.543, 9.822, 13.493], [6.088, 2.716, 15.751], [7.75, 4.743, 19.744], [9.683, 2.452, 14.479], [5.414, 6.947, 17.808], [7.71, 1.094, 15.692], [8.986, 8.405, 13.616], [8.046, 6.467, 17.868], [7.421, 5.382, 14.366], [9.255, 1.089, 18.364], [2.552, 0.289, 15.09], [6.592, 9.816, 16.256], [1.065, 9.889, 16.122], [6.681, 6.395, 16.102], [0.643, 3.18, 15.866]]}, "structure_after_r2SCAN": {"cell_angstrom": [10.5, 10.5, 29.0], "elements": "Si Si Si O O Si O Si O O O O O Si O Si O Si O O O Si O O Si O O O O O Si Si Si O Si Si O Si O O O O Si O Si O O O O O Si Si O O O Si Si O O O Si O O Si O O O O O O O O Hf O O O Hf O O O O O O O O O O O Hf Hf O O O O Hf O Hf Hf Hf Hf Hf O O O O Hf O Hf O Hf Hf O O O O Hf O O Hf O Hf Hf Hf O O Hf Hf O Hf Hf O O O O Hf O O O O O O O O O O O O In O O In O O O O In O O In O In In In In", "tags": "10000010011110101010001000001111110011000001101000111111111011110110100012221221221222211111122111212121121212221121112221122111221221211122122111111111111111111111", "positions_angstrom": [[4.045, 6.017, 11.99], [4.351, 6.326, 8.843], [2.448, 8.462, 7.994], [2.838, 4.144, 6.154], [7.627, 9.33, 5.296], [5.653, 1.527, 7.744], [5.178, 0.744, 9.064], [7.677, 0.293, 5.991], [6.146, 0.677, 6.424], [7.446, 4.347, 11.619], [5.497, 5.709, 12.651], [3.987, 6.225, 10.397], [3.595, 7.483, 12.591], [7.079, 5.138, 6.097], [8.592, 9.666, 11.918], [1.261, 4.443, 6.404], [1.424, 3.886, 10.6], [0.442, 7.311, 6.345], [4.356, 9.281, 10.726], [1.574, 8.473, 6.611], [0.241, 3.421, 5.603], [9.214, 2.897, 5.919], [5.993, 3.106, 13.543], [8.537, 1.519, 5.26], [8.112, 7.9, 5.926], [5.745, 7.101, 8.685], [7.882, 7.853, 7.547], [10.353, 6.924, 7.796], [9.452, 4.36, 9.99], [9.962, 10.001, 14.279], [0.133, 7.626, 9.265], [9.435, 10.178, 10.643], [6.537, 4.483, 12.972], [0.541, 6.276, 10.074], [7.291, 6.694, 8.536], [4.309, 4.074, 6.833], [8.067, 9.668, 17.451], [9.391, 1.007, 14.666], [3.362, 9.729, 8.342], [4.557, 2.524, 7.145], [8.149, 4.062, 5.535], [8.451, 0.153, 7.409], [8.473, 1.536, 8.277], [9.62, 8.764, 9.782], [3.944, 10.425, 9.646], [7.405, 5.312, 7.688], [1.505, 8.459, 9.28], [3.285, 7.091, 7.908], [7.002, 2.208, 8.347], [9.685, 7.836, 5.492], [3.728, 9.07, 12.208], [8.526, 5.34, 10.92], [7.946, 6.512, 9.971], [0.966, 4.261, 13.358], [4.551, 8.948, 15.511], [4.145, 10.354, 14.724], [1.83, 0.703, 11.544], [8.845, 0.914, 9.739], [0.327, 0.389, 11.118], [4.376, 4.826, 8.267], [1.895, 3.723, 12.146], [3.197, 4.687, 12.333], [2.032, 2.101, 12.382], [0.498, 4.713, 9.566], [0.984, 4.418, 8.024], [2.833, 0.901, 10.282], [2.276, 9.804, 12.282], [9.368, 2.627, 7.517], [5.164, 0.901, 15.469], [7.318, 6.586, 5.362], [1.026, 5.926, 5.766], [5.529, 4.662, 5.907], [1.437, 9.832, 19.124], [3.884, 6.363, 21.41], [6.372, 1.117, 23.169], [3.884, 9.863, 21.412], [6.674, 2.926, 19.053], [6.414, 6.364, 21.212], [1.167, 6.359, 21.233], [5.247, 4.706, 19.26], [6.371, 4.614, 23.166], [3.572, 1.109, 23.23], [5.27, 1.122, 19.618], [8.811, 8.111, 23.232], [1.126, 4.61, 23.189], [6.371, 8.12, 23.162], [9.141, 2.856, 21.418], [5.439, 4.688, 16.069], [6.692, 9.807, 19.172], [3.842, 8.197, 17.38], [5.283, 8.087, 19.593], [10.523, 4.729, 19.557], [10.091, 4.695, 15.817], [6.413, 9.87, 21.208], [2.423, 6.36, 22.813], [7.84, 8.047, 19.401], [1.618, 6.29, 19.182], [9.325, 4.604, 17.84], [10.259, 1.108, 21.712], [4.055, 1.046, 17.992], [7.664, 9.861, 22.797], [2.609, 1.062, 19.463], [1.168, 9.861, 21.232], [5.366, 2.612, 17.53], [2.563, 8.116, 19.132], [2.423, 2.859, 22.812], [2.171, 7.988, 15.898], [10.256, 4.608, 21.715], [0.027, 8.092, 19.618], [7.664, 6.361, 22.799], [2.423, 9.86, 22.813], [9.14, 9.859, 21.416], [0.167, 9.491, 17.505], [2.361, 4.515, 15.787], [6.416, 2.859, 21.21], [1.49, 2.779, 19.146], [3.036, 6.266, 17.492], [7.721, 1.146, 19.173], [7.664, 2.857, 22.798], [3.571, 8.11, 23.229], [5.002, 4.613, 21.693], [1.255, 6.238, 15.786], [6.53, 6.424, 19.046], [1.168, 2.854, 21.23], [3.887, 2.862, 21.414], [9.287, 8.044, 18.016], [3.885, 4.384, 17.383], [5.374, 9.9, 17.687], [5.001, 8.114, 21.691], [5.004, 1.113, 21.692], [2.576, 4.494, 19.181], [1.127, 8.112, 23.19], [8.81, 4.607, 23.23], [0.284, 6.456, 17.584], [10.257, 8.111, 21.715], [7.464, 8.097, 14.778], [0.064, 1.029, 19.501], [9.186, 6.196, 12.148], [1.128, 1.112, 23.19], [8.814, 1.107, 23.231], [0.144, 3.008, 17.683], [9.141, 6.36, 21.42], [3.57, 4.612, 23.228], [2.758, 10.039, 17.465], [10.463, 1.153, 15.993], [10.409, 6.994, 14.468], [2.808, 2.596, 17.438], [9.589, 4.966, 13.795], [7.994, 3.013, 17.261], [4.644, 9.956, 13.218], [6.367, 2.73, 15.532], [7.798, 4.644, 19.239], [9.736, 2.412, 13.978], [5.639, 7.128, 17.301], [7.848, 0.96, 15.207], [9.068, 8.249, 13.336], [8.157, 6.366, 17.354], [7.535, 5.086, 14.175], [9.271, 1.149, 17.781], [2.649, 0.424, 14.824], [6.662, 9.746, 15.799], [1.17, 9.787, 15.635], [6.685, 6.347, 15.655], [0.926, 3.012, 15.452]]}, "run_times": ["melt and quench of 2 cells with the learned potential PET-MAD, 64 runs (164 atoms): 2,241 to 4,167 s each on 4 vCPUs (AMD EPYC, Intel Xeon).", "r²SCAN relaxation, 127 runs (164 atoms): 98 to 1,196 s each on 16 vCPUs (AMD EPYC, Intel Xeon).", "HSE06 single point, 4 runs (164 atoms): 420 to 508 s each on 16 vCPUs (AMD EPYC)."]}